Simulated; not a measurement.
{"formula": "CuGePSe", "space_group": "R3m", "property": "surface energy and work function", "of": {"face": "(1 0 -1 1)", "terminations": ["half a plane of Ge, with P at 1.26 Å beneath it as cut", "half a plane of Ge, with Se at 0.41 Å beneath it as cut"]}, "method": {"name": "r²SCAN on a slab", "program": "dft", "known_error": "In our r²SCAN tests, work functions were 0.2 eV too low on average and up to 0.7 (37 faces of 16 crystals), and five elements' mean surface energies within 21% of measurement; compounds' are untested."}, "notes": ["The surface stress is rough: in our test on one face of a metal, it went from 0.8 to 1.9 N/m with the mesh and the thickness.", "The cut leaves half of one plane on each side, and a face that ends in a whole plane can have very different values.", "The cut breaks 6.0 Ge–P (2.42 Å), 4.0 Cu–Se (2.37 Å) and 2.0 Ge–Se (2.36 Å) bonds per nm², for the two new faces together.", "The slab's two sides differ, so its energy and stress are their means, and any pair of numbers is in the order of the terminations.", "The slab is bare and stoichiometric. A learned potential (PET-OMat) chose its cut and starting positions, from which r²SCAN relaxed it, with its middle held. A reconstruction may have been missed, and no other thickness was tried.", "The remaining notes are on the crystal's structure and ground state.", "r²SCAN puts Cu's and Ag's filled d levels too high, so such a compound's gap is typically 0.6 to 1.1 eV too narrow, and can close."], "caution": "Some of these results are doubtful; see the notes after them.", "structure": {"cell": {"a": 3.845, "c": 19.057}, "sites": [["Cu", "3a", 0, 0, 0], ["Ge", "3a", 0, 0, 0.4991], ["P", "3a", 0, 0, 0.1153], ["Se", "3a", 0, 0, 0.6228]], "relaxed_in": "r²SCAN", "starting_structure": "a calculated one from the Materials Project", "slab": {"atoms": 40, "thickness_A": 16.4, "surface_cell": {"a": 6.73, "b": 7.69, "gamma": 73.4}}}, "values": {"mean_surface_energy_J_per_m2": 0.67, "work_function_eV": [5.32, 5.5], "mean_tensile_surface_stress_averaged_over_directions_N_per_m": 0.8, "outer_atoms_move_out_from_slab_middle_A": [{"Ge": -0.36}, {"Ge": 0.04}]}, "ground_state": {"method": "r²SCAN", "program": "dft", "energy_above_hull_meV_per_atom": 24, "magnetic_order": "none"}, "notes_on_the_results": {"notes": ["Relaxing forms new P–Se bonds of 2.24 Å.", "It moves Se atoms by up to 2.3 Å, so the values are of a face that has rearranged, and may no longer end as it was cut.", "Another cut of this face gives 0.75 J/m², as the mean of its two sides."]}, "run_times": {"this_property": ["The learned potential PET-OMat, first guess at the structure, which DFT may not use (4 atoms): 9 s on 4 vCPUs (AMD EPYC).", "The learned potential PET-OMat, screening and relaxations of candidate slabs, 3 runs (at most 112 atoms): from 22 s (1 face) to 2.5 min (12 faces) on 16 vCPUs (AMD EPYC), summing to 3.6 min.", "r²SCAN relaxation in a fixed cell, 2 runs (cell with vacuum): 33 s (8 atoms, 100 k-points, 5 steps) and 1.8 min (20 atoms, 60 k-points, 6 steps) on 4 vCPUs.", "r²SCAN relaxation in a fixed cell, 2 runs (40 atoms, 30 k-points, cell with vacuum, 6 steps): 1.7 to 2.2 min each on 16 vCPUs (AMD EPYC).", "r²SCAN single point, 4 runs: from 40 s (8 atoms, 1,440 k-points) to 2.5 min (40 atoms, 72 k-points, cell with vacuum) on 16 vCPUs, summing to 6.0 min.", "r²SCAN single point, 3 runs: from 21 s (8 atoms, 225 k-points, cell with vacuum) to 81 s (4 atoms, 2,475 k-points) on 4 vCPUs, summing to 2.9 min.", "Together these used 4.0 vCPU-hours.", "These runs were for 4 cuts of its faces together."]}}